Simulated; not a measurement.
{"formula": "Sr2GaTaO6", "space_group": "I4/m", "property": "Seebeck coefficient against doping and temperature", "of": {"carriers": "holes"}, "method": {"name": "Boltzmann equation at a constant relaxation time, on HSE06's bands with spin–orbit coupling, as our own script fitted them to its levels and r²SCAN's", "program": "The DFT code and BoltzTraP2 26.3.1"}, "notes": ["BoltzTraP2 interpolated the bands from 198 k-points that symmetry leaves distinct, and misses further points near the edges by about 1 meV.", "Each mass is that of one parabolic band with as many holes and the same conductivity or Seebeck coefficient.", "The values without an axis are for grains of all orientations side by side.", "While one sign of carrier conducts, the coefficient depends on how the relaxation time changes with energy, and not on its length. The second set of values has scattering in proportion to the density of states, which in doped crystals missed measurements by more, nearly always falling short, and sometimes had the wrong sign.", "Doping only moves the Fermi level in the static crystal's bands, which is crude at 10²¹ per cm³. Phonon drag and polarons are left out, and whether the crystal can be so doped or so heated isn't calculated.", "The remaining notes are on the crystal's structure and ground state.", "In a wide-gap oxide of Ti, V, Nb, Ta, Mo or W, the gap in r²SCAN is typically 0 to 15% below the measured edge of absorption, by our tests.", "With spin–orbit coupling a gap in r²SCAN is usually too narrow, so it needn't be nearer the real one than the gap without."], "caution": "Some of these results are doubtful; see the notes after them.", "values": {"net_doping_per_cm3": [1e+18, 1e+19, 1e+20, 1e+21], "seebeck_coefficient_microvolt_per_K": {"300 K": [717, 519, 322, 137], "600 K": [794, 596, 398, 204], "900 K": [836, 637, 439, 243]}, "seebeck_coefficient_with_scattering_by_density_of_states_microvolt_per_K": {"300 K": [671, 473, 279, 106], "600 K": [757, 559, 361, 172], "900 K": [800, 602, 404, 209]}, "seebeck_coefficient_by_axis_microvolt_per_K": {"a": {"300 K": [725, 526, 330, 148], "600 K": [808, 610, 412, 218], "900 K": [848, 650, 452, 255]}, "c": {"300 K": [711, 513, 316, 128], "600 K": [781, 582, 384, 190], "900 K": [822, 624, 425, 229]}}, "conductivity_over_relaxation_time_1e18_per_ohm_m_s": {"300 K": [0.016, 0.16, 1.6, 15], "600 K": [0.015, 0.15, 1.5, 14], "900 K": [0.013, 0.13, 1.3, 13]}, "conductivity_over_relaxation_time_by_axis_1e18_per_ohm_m_s": {"a": {"300 K": [0.011, 0.11, 1.1, 11], "600 K": [0.011, 0.11, 1.1, 11], "900 K": [0.01, 0.1, 1.0, 10]}, "c": {"300 K": [0.026, 0.26, 2.6, 25], "600 K": [0.022, 0.22, 2.2, 21], "900 K": [0.019, 0.19, 1.9, 18]}}, "fermi_level_below_the_valence_band_top_eV": {"300 K": [-0.15, -0.09, -0.03, 0.05], "600 K": [-0.35, -0.24, -0.12, 0.02], "900 K": [-0.58, -0.4, -0.22, -0.03]}, "conductivity_mass_in_electron_masses": {"300 K": [1.8, 1.8, 1.8, 1.8], "600 K": [1.9, 1.9, 1.9, 2.0], "900 K": [2.1, 2.1, 2.1, 2.2]}, "seebeck_mass_in_electron_masses": {"300 K": [5.7, 5.7, 5.6, 5.4], "600 K": [5.1, 5.1, 5.1, 5.0], "900 K": [4.7, 4.7, 4.7, 4.6]}, "highest_power_factor_over_relaxation_time_1e10_W_per_m_K2_s": {"300 K": 29, "600 K": 59, "900 K": 76}, "doping_at_that_power_factor_per_cm3": {"300 K": 8e+20, "600 K": 1e+21, "900 K": 1e+21}, "seebeck_coefficient_at_that_power_factor_microvolt_per_K": {"300 K": 154, "600 K": 204, "900 K": 243}, "gap_of_these_bands_eV": 5.59}, "structure": {"cell": {"a": 5.561, "c": 7.927}, "sites": [["Sr", "4d", 0, 0.5, 0.25], ["Ga", "2a", 0, 0, 0], ["Ta", "2b", 0, 0, 0.5], ["O", "4e", 0, 0, 0.2503], ["O", "8h", 0.2222, 0.2777, 0]], "relaxed_in": "r²SCAN", "starting_structure": "a measured one from the Crystallography Open Database"}, "ground_state": {"method": "r²SCAN", "program": "dft", "energy_above_hull_meV_per_atom": 0, "magnetic_order": "none"}, "notes_on_the_results": {"notes": ["The bands are r²SCAN's, corrected by a fit to HSE06's own levels at 44 k-points. Near the edges the fit misses a point that is left out of it by about 1 meV, on average.", "The bands have a gap of 5.59 eV, against a gap of 4.50 eV in r²SCAN with spin–orbit coupling.", "Within 0.3 eV of their top, the valence bands have maxima at Γ (one valley, shared by 2 bands), at the zone-boundary point k = (0, 0, 1) (one valley, 0.09 eV lower) and at a point near k = (0, 0, 0.21) (2 valleys, 0.17 eV lower). Here k is in the reciprocal axes of the conventional cell. Valleys with a barrier of under 15 meV between them count as one.", "The highest power factor is sought among the dopings of 10¹⁷ to 10²¹ per cm³ that give the coefficient the carriers' own sign, and leave the Fermi level within 0.5 eV of the gap. At 600 and 900 K it is still rising at one of those limits."], "on_the_method": {"known_error": "In our only tests with gaps over 1 eV in r²SCAN, on three oxides and TiCoSb, whose gaps reach 2.2 eV, it fell short of all 14 measured coefficients, typically by a third."}}, "run_times": {"this_property": ["r²SCAN+SOC single point with band energies, 2 runs (10 atoms, 4×4×4 k-mesh): 14 s (bands at 48 k-points) and 22 s (bands at 165 k-points) on 16 vCPUs (AMD EPYC).", "r²SCAN+SOC single point with band energies, 2 runs (10 atoms, 4×4×4 k-mesh): 16 s (bands at 14 k-points) and 17 s (bands at 9 k-points) on 4 vCPUs (AMD EPYC).", "Gaussian-process model of a hybrid's correction to the bands, 3 runs: 1 to 2 s each on 4 vCPUs, summing to 5 s.", "HSE06+SOC single point with band energies, 2 runs (10 atoms, 4×4×4 k-mesh, light settings): 59 s (bands at 12 k-points) and 60 s (bands at 18 k-points) on 16 vCPUs (AMD EPYC).", "BoltzTraP2, band interpolation and Boltzmann transport (10 atoms, 11 bands, 198 irreducible k-points): 8 s on 4 vCPUs (Intel Xeon).", "BoltzTraP2, band interpolation and search for valleys (10 atoms, 11 bands, 198 irreducible k-points): 3 s on 4 vCPUs (AMD EPYC).", "Together these used 45 vCPU-minutes."]}}